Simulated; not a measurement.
{"formula": "RhSbTe", "space_group": "P2_13", "property": "Bader charges", "method": {"name": "r²SCAN, with Bader's analysis of the density", "program": "our DFT code", "known_error": "In our tests on over 100 crystals, our DFT code's and VASP's mean charges of an element differed by 0.01 e in the median, and by about 0.3 e at most, in perchlorates, where our DFT code's match a calculation with all the electrons."}, "notes": ["A Bader charge is not an oxidation state: in a salt it's usually smaller, and in an alloy it also counts how the atoms share the space.", "Our own script averages the atoms' charges, and gives any maximum of the density on a bond between two like atoms of a non-metal or metalloid to those atoms.", "The values leave out spin–orbit coupling."], "caution": "The crystal's structure or ground state is in some doubt; see the notes after the results.", "structure": {"cell": {"a": 6.448}, "sites": [["Rh", "4a", 0.0021, 0.0021, 0.0021], ["Sb", "4a", 0.6266, 0.6266, 0.6266], ["Te", "4a", 0.3738, 0.3738, 0.3738]], "relaxed_in": "r²SCAN", "starting_structure": "a calculated one from the Materials Project"}, "values": {"mean_charges_e": {"Rh": -0.38, "Sb": 0.44, "Te": -0.07}, "mean_basin_volumes_Å3": {"Rh": 18.7, "Sb": 22.7, "Te": 25.6}}, "ground_state": {"method": "r²SCAN", "program": "our DFT code", "energy_above_hull_meV_per_atom": 0, "magnetic_order": "none"}, "notes_on_the_results": {"notes": ["The remaining notes are on the crystal's structure and ground state.", "Without spin–orbit coupling, a narrow gap in r²SCAN of a compound of Sb, Te, Hg or Tl can be too wide as well as too narrow."]}, "run_times": {"this_property": ["Our DFT code, r²SCAN single point with Bader charges (12 atoms, 128 k-points): 23 s on 4 vCPUs (AMD EPYC)."]}}